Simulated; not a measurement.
{"material": "amorphous Sn₇₉Al₂₁ oxide", "family": "amorphous oxide semiconductors", "design": {"base": "Sn", "second": "Al", "second_percent": 21, "third": null, "third_percent": 0, "fourth": null, "fourth_percent": 0}, "nominal_atomic_percent": {"Al": 7.25, "O": 65.46, "Sn": 27.29}, "method": "One cell of this glass, which learned potentials quenched from the melt and DFT then relaxed. One cell's values scatter about the glass's. Springs kept the hot anions from pairing. So fast a quench leaves more disorder than a real glass has, and the composition may really crystallise or unmix. VASP then calculated the cells in r²SCAN+rVV10 at one k-point, without spin. A cell counts as relaxed if no force is over 0.15 eV/Å. A learned potential proposes how the ions follow a strain or a field, and directions in which it slides are pinned. That can leave one cell's modulus a fifth too high. The moduli are Voigt's averages, an upper bound. Neighbours are counted within 1.32 times the cation's usual distance to its three nearest anions, and their means are over the cations. The mean bond length averages each kind of bond's median. The formation energy is from the elements' crystals and molecules, whose runs had their own cutoff and k-meshes, with no correction. The electrons' responses are plain r²SCAN's. ε∞ is from our DFT code, by perturbation theory on a 3×3×3 mesh, with the cells as VASP had relaxed them. The ions' part of κ is VASP's, with Born charges from a finite field at one k-point. The spectrum is VASP's, of independent electrons on a 3×3×3 mesh, with the empty bands raised by HSE06's shift. Tauc's line is fitted where α is 30,000 to 200,000 per cm, and no gap is given where it ends well below the cells' lowest transitions. The index is at 633 nm, from our DFT code's ε∞, with that spectrum's dispersion.", "check_against_measurements": {"summary": "Against measurements on dense films and bulk glasses of oxides and oxynitrides, this method's mean error, and its root-mean-square error in a change, were: density 1% low and 5% (45 cases); Young's modulus 18% low and 21% (29 cases); index 1% high and 3% (34 cases); dielectric constant κ 3% low and 37% (76 cases); Tauc gap 13% low and 23% (31 cases, and 1 with no value). Over amorphous materials of all sorts, they were 1% high and 2% for 50 bond lengths, and 1% high and 13% for 53 coordination numbers. No formation energy or thermal conductivity was compared. Those cases had ε∞ from VASP's finite field at one k-point, so the index and κ with our DFT code's ε∞ haven't been compared with measurements.", "properties": {"density": {"bar": "met", "least_change_taken_as_resolved": "12%"}, "Young's modulus": {"bar": "missed, with an error in a change of 21% (23% among films), against a bar of 11% and 64% for predicting no change", "least_change_taken_as_resolved": "26%"}, "refractive index": {"bar": "missed, with an error in a change of 4.1% among films, against a bar of 3.5% and 19% for predicting no change", "least_change_taken_as_resolved": "7%"}, "dielectric constant κ": {"bar": "missed, with an error in a change of 37% (45% among films), against a bar of 15% and 90% for predicting no change", "least_change_taken_as_resolved": "57%"}, "mean bond length": {"bar": "missed, with an error in a change of 2.7% among films, against a bar of 2% and 22% for predicting no change", "least_change_taken_as_resolved": "4%"}, "mean coordination number": {"bar": "missed, with an error in a change of 13% (15% among films), against a bar of 10% and 69% for predicting no change", "least_change_taken_as_resolved": "17%"}}}, "atoms_in_the_cell": {"Al": 8, "O": 66, "Sn": 27}, "density_g_per_cm3": 6.03, "youngs_modulus_gpa": 133.715, "mean_coordination": 5.629, "mean_bond_length_angstrom": 2.023, "formation_energy_ev_per_atom": -2.024, "static_dielectric_constant": 13.804, "refractive_index": 2.065, "tauc_gap_ev": 2.337, "bulk_modulus_gpa": 122.191, "shear_modulus_gpa": 50.741, "electronic_dielectric_constant": 4.062, "hse06_gap_between_levels_at_gamma_ev": 1.928, "failures": [], "structure_from_the_learned_potential": {"cubic_cell_side_angstrom": 10.74, "positions_angstrom": {"Al": [[5.697, 3.878, 1.425], [10.236, 3.542, 4.97], [3.485, 5.233, 10.167], [8.909, 7.44, 5.416], [7.659, 2.144, 5.988], [5.215, 2.028, 4.284], [2.843, 2.591, 0.631], [4.391, 9.734, 4.013]], "O": [[2.9, 9.156, 3.172], [0.507, 4.98, 4.859], [2.239, 9.482, 0.022], [10.107, 10.037, 9.974], [0.298, 2.09, 5.59], [10.218, 3.446, 3.196], [4.957, 3.059, 2.889], [2.773, 1.979, 6.908], [5.606, 0.484, 7.051], [10.683, 4.163, 7.501], [4.757, 10.429, 9.859], [0.304, 1.46, 8.316], [0.421, 6.857, 8.458], [0.838, 0.789, 0.713], [10.368, 4.769, 0.369], [4.507, 5.669, 8.813], [5.221, 8.057, 3.639], [2.53, 4.654, 7.019], [9.227, 2.039, 0.496], [6.06, 8.165, 7.533], [1.545, 7.495, 5.667], [1.271, 1.011, 3.213], [6.576, 5.496, 7.358], [4.706, 3.034, 8.509], [5.74, 2.348, 0.306], [6.784, 9.575, 5.177], [7.033, 3.065, 7.314], [7.194, 1.11, 9.113], [1.422, 10.466, 5.616], [3.966, 0.782, 4.518], [6.458, 4.855, 10.425], [8.668, 3.566, 5.642], [10.035, 7.592, 4.065], [7.427, 3.715, 1.871], [7.335, 6.843, 4.78], [1.918, 4.542, 9.632], [4.544, 5.99, 5.566], [2.563, 1.901, 9.66], [9.29, 0.573, 3.28], [2.747, 10.384, 8.262], [1.432, 3.179, 1.492], [7.896, 9.424, 9.077], [8.219, 6.374, 1.617], [10.188, 7.653, 10.738], [7.946, 8.679, 2.616], [3.481, 1.035, 1.366], [2.702, 6.754, 10.711], [0.586, 6.394, 2.133], [8.496, 3.788, 9.288], [5.462, 5.505, 2.485], [6.871, 1.527, 4.536], [8.846, 8.685, 6.718], [2.547, 3.442, 4.082], [0.401, 9.49, 7.79], [5.503, 10.582, 2.818], [5.412, 7.722, 10.471], [4.025, 9.042, 5.649], [7.308, 10.739, 1.142], [9.506, 6.145, 6.441], [8.578, 0.698, 6.573], [3.92, 4.059, 0.657], [3.108, 7.784, 8.084], [2.692, 5.958, 3.337], [8.359, 6.559, 8.986], [4.947, 3.428, 5.418], [0.52, 9.008, 2.356]], "Sn": [[5.382, 0.478, 0.86], [4.665, 4.58, 7.084], [1.178, 0.095, 9.573], [3.704, 8.495, 9.812], [8.503, 0.384, 10.337], [4.158, 1.065, 8.247], [1.973, 10.386, 1.892], [6.612, 2.985, 9.293], [2.188, 1.606, 4.925], [8.506, 4.695, 7.45], [10.406, 1.791, 2.08], [10.531, 0.384, 6.642], [1.574, 3.138, 8.164], [9.571, 8.255, 8.745], [0.842, 5.833, 6.687], [6.717, 7.018, 2.804], [8.461, 4.567, 0.49], [0.77, 6.165, 10.364], [5.62, 7.711, 5.633], [1.199, 4.566, 2.899], [6.343, 6.644, 9.065], [4.205, 4.729, 3.938], [7.494, 10.552, 3.382], [7.157, 9.953, 7.238], [9.689, 7.763, 1.986], [2.33, 9.032, 6.778], [1.453, 7.644, 3.616]]}}, "structure_relaxed_by_dft": {"cubic_cell_side_angstrom": 10.723, "positions_angstrom": {"Al": [[5.675, 3.875, 1.418], [10.21, 3.545, 4.96], [3.474, 5.218, 10.153], [8.9, 7.438, 5.401], [7.641, 2.156, 5.967], [5.203, 2.025, 4.273], [2.839, 2.576, 0.63], [4.387, 9.718, 4.007]], "O": [[2.897, 9.136, 3.166], [0.501, 4.983, 4.85], [2.236, 9.458, 0.018], [10.099, 10.028, 9.984], [0.283, 2.087, 5.576], [10.195, 3.445, 3.188], [4.932, 3.045, 2.876], [2.758, 1.982, 6.894], [5.59, 0.49, 7.04], [10.655, 4.153, 7.482], [4.751, 10.403, 9.844], [0.293, 1.452, 8.297], [0.425, 6.839, 8.446], [0.851, 0.812, 0.704], [10.363, 4.738, 0.359], [4.5, 5.667, 8.811], [5.218, 8.046, 3.622], [2.522, 4.648, 7.011], [9.207, 2.066, 0.515], [6.051, 8.153, 7.53], [1.54, 7.49, 5.654], [1.273, 0.995, 3.213], [6.555, 5.49, 7.341], [4.692, 3.038, 8.49], [5.728, 2.34, 0.297], [6.771, 9.561, 5.172], [7.018, 3.064, 7.3], [7.196, 1.108, 9.096], [1.413, 10.439, 5.6], [3.959, 0.777, 4.511], [6.453, 4.843, 10.425], [8.642, 3.582, 5.624], [10.027, 7.596, 4.052], [7.396, 3.68, 1.905], [7.33, 6.831, 4.76], [1.91, 4.53, 9.619], [4.526, 5.988, 5.552], [2.565, 1.898, 9.64], [9.287, 0.556, 3.28], [2.738, 10.369, 8.242], [1.445, 3.179, 1.503], [7.891, 9.41, 9.065], [8.222, 6.331, 1.625], [10.154, 7.638, 10.711], [7.929, 8.664, 2.596], [3.479, 1.022, 1.355], [2.702, 6.741, 10.703], [0.583, 6.38, 2.113], [8.486, 3.782, 9.272], [5.442, 5.492, 2.481], [6.86, 1.529, 4.518], [8.842, 8.689, 6.696], [2.533, 3.447, 4.089], [0.397, 9.472, 7.787], [5.497, 10.564, 2.813], [5.425, 7.71, 10.483], [4.019, 9.021, 5.639], [7.31, 10.722, 1.142], [9.491, 6.149, 6.429], [8.554, 0.708, 6.555], [3.911, 4.046, 0.654], [3.102, 7.766, 8.078], [2.691, 5.963, 3.331], [8.351, 6.552, 8.939], [4.934, 3.422, 5.409], [0.518, 8.998, 2.325]], "Sn": [[5.384, 0.475, 0.857], [4.646, 4.583, 7.071], [1.18, 0.094, 9.555], [3.71, 8.465, 9.806], [8.504, 0.399, 10.331], [4.141, 1.07, 8.234], [1.973, 10.365, 1.88], [6.6, 2.984, 9.271], [2.18, 1.604, 4.919], [8.493, 4.7, 7.441], [10.404, 1.785, 2.088], [10.505, 0.371, 6.622], [1.557, 3.134, 8.154], [9.559, 8.243, 8.725], [0.844, 5.83, 6.676], [6.707, 6.998, 2.785], [8.466, 4.484, 0.526], [0.766, 6.156, 10.356], [5.618, 7.697, 5.624], [1.195, 4.566, 2.899], [6.342, 6.63, 9.064], [4.195, 4.723, 3.928], [7.486, 10.526, 3.388], [7.14, 9.946, 7.238], [9.669, 7.747, 1.974], [2.331, 9.013, 6.768], [1.454, 7.64, 3.602]]}}, "run_times": ["melt and quench on the learned potential PET-MAD-S 1.6, 2 runs (101 to 104 atoms): 5,962 to 11,098 s each on 4 vCPUs (AMD EPYC).", "r²SCAN response to a field in our DFT code, 4 runs (96 to 101 atoms): 25 to 32 s each on one H100."]}